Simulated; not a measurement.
{"formula": "RbSbB2O6", "space_group": "Cc", "property": "relaxed structure and formation energy", "method": {"name": "r²SCAN", "program": "dft", "known_error": "On oxides and halides in our tests, it missed measured formation enthalpies by 0.07 eV per atom and volumes by 1% on average. Its competing phases and elements may have used any of our builds. Put on one zero, their energies agreed within 0.13 meV per atom in nine of ten, but about one magnetic run in fifty ended in another state."}, "notes": ["A learned potential took the relaxation's first steps, and DFT finished it. No distortion of lower symmetry was looked for, except any that an order of spins or orbitals brings, so the crystal may be unstable against one.", "The values with spin–orbit coupling rest on a further run, with no atom moved. All the others leave it out.", "The hull is built from a list of measured and predicted phases of these elements, in the same method. Most of those were relaxed by a learned potential and then loosely by DFT, which in a few left the potential's cell as it was.", "A label such as B1 counts that element's sites, in the structure's order.", "The formation energy is relative to bcc Rb, rhombohedral Sb, α-rhombohedral B and O₂ molecules.", "The gap in r²SCAN is typically 20 to 30% too narrow, by our tests."], "structure": {"cell": {"a": 11.761, "b": 7.181, "c": 7.447, "beta": 125.39}, "sites": [["Rb", "4a", 0, 0.0218, 0], ["Sb", "4a", 0.0923, 0.4862, 0.8337], ["B", "4a", 0.2928, 0.1333, 0.0046], ["B", "4a", 0.3253, 0.2067, 0.5923], ["O", "4a", 0.0939, 0.4187, 0.089], ["O", "4a", 0.1935, 0.2568, 0.8624], ["O", "4a", 0.2463, 0.0513, 0.4768], ["O", "4a", 0.2699, 0.3804, 0.5375], ["O", "4a", 0.4272, 0.1828, 0.154], ["O", "4a", 0.4633, 0.1971, 0.764]], "relaxed_in": "r²SCAN", "before_relaxation": {"source": "a measured one from the Crystallography Open Database", "space_group": "Cc", "cell": {"a": 11.715, "b": 7.163, "c": 7.411, "beta": 125.44}, "sites": [["Rb", "4a", 0, 0.0209, 0], ["Sb", "4a", 0.0927, 0.4868, 0.835], ["B", "4a", 0.2929, 0.1351, 0.0052], ["B", "4a", 0.3254, 0.2048, 0.5932], ["O", "4a", 0.0958, 0.4196, 0.0895], ["O", "4a", 0.1934, 0.2591, 0.8642], ["O", "4a", 0.2472, 0.0512, 0.478], ["O", "4a", 0.2706, 0.3784, 0.5377], ["O", "4a", 0.4287, 0.1815, 0.1553], ["O", "4a", 0.4664, 0.1963, 0.7669]]}}, "values": {"formation_energy_eV_per_atom": -2.208, "energy_above_hull_meV_per_atom": 0, "cohesive_energy_eV_per_atom": 5.48, "band_gap_eV": 3.73, "gap_is_direct": false, "least_direct_gap_eV": 3.99, "density_g_per_cm3": 4.21, "volume_Å3_per_atom": 12.82, "magnetic_order": "none", "formation_energy_with_spin_orbit_eV_per_atom": -2.204, "band_gap_with_spin_orbit_eV": 3.74, "least_direct_gap_with_spin_orbit_eV": 4.0, "dimensions_of_bonding": 3, "is_polar": true, "nearest_neighbours_Å": {"B–O": 1.35, "Sb–O": 1.95, "Rb–O": 2.8}, "neighbours": {"Rb": "10 O at 2.80 to 3.07 Å [1 more O at 3.43 Å]", "Sb": "6 O at 1.95 to 2.01 Å [SbO₆ octahedron, angles 82 to 98°]", "B1 and B2": "3 O at 1.35 to 1.40 Å", "O1": "2 Sb at 1.95 and 1.96 Å (145° apart) and 1 Rb at 2.99 Å", "O2": "1 B at 1.36 Å, 1 Sb at 1.97 Å (B–O–Sb 146°) and 1 Rb at 3.06 Å", "O3": "2 B at 1.39 and 1.40 Å (127° apart) and 2 Rb at 3.02 and 3.05 Å", "O4, O5 and O6": "1 B at 1.35 to 1.37 Å, 1 Sb at 1.98 to 2.01 Å (B–O–Sb 127 to 142°) and 2 Rb at 2.80 to 3.07 Å"}, "shortest_distances_of_other_pairs_Å": {"Rb–B": 3.18, "Sb–Sb": 3.73, "Rb–Rb": 3.74, "Rb–Sb": 3.92}, "lowest_mixture_of_other_formulas": [{"formula": "Rb5B19O31", "space_group": "C2/c", "share_of_atoms": 0.458, "formation_energy_eV_per_atom": -2.592, "structure_is_from": "the Materials Project"}, {"formula": "Rb2Sb4O11", "space_group": "C2/m", "share_of_atoms": 0.425, "formation_energy_eV_per_atom": -1.681, "structure_is_from": "the Materials Project"}, {"formula": "RbB5O8", "space_group": "Pbca", "share_of_atoms": 0.117, "formation_energy_eV_per_atom": -2.593, "structure_is_from": "the Materials Project"}], "energy_above_that_mixture_meV_per_atom": -3}, "measured": ["Measured at an unlisted temperature: a = 11.715 Å, b = 7.163 Å, c = 7.411 Å and β = 125.44° (Yan et al., CrystEngComm, 2016; COD 7224085). The relaxed volume is 1.2% larger. In the measured cell, the relaxed fractional coordinates put every atom within 0.03 Å of its measured place.", "Measured: volume 12.67 Å³/atom (293 K, diffraction)."], "notes_on_the_results": {"notes": ["Through its 6 O, Sb shares corners with 2 Sb (Sb–O–Sb 145°) and 4 B. Through its 3 O, each B shares corners with 2 Sb and 1 B (B–O–B 127°). That count leaves out Rb.", "Learned potentials relaxed some other structures of this formula and put them higher, and DFT didn't calculate them, so one may still be lower. The nearest is in space group Pmn2_1, and is estimated to lie about 30 meV per atom higher.", "The relaxed crystal is itself among the listed phases, and the Materials Project or the COD lists a sample in its space group.", "No moments survive from a start with parallel spins.", "The band gap is indirect, from the zone-boundary point k = (1, 0, 0) to Γ. The least direct gap lies at Γ. Here k is in the reciprocal axes of the conventional cell."]}, "run_times": {"relaxation_and_ground_state": ["r²SCAN single point, 2 runs (20 atoms): 17 s (24 k-points) and 39 s (45 k-points, spin-polarised) on 4 vCPUs (AMD EPYC).", "r²SCAN single point (20 atoms, 144 k-points): 12 s on 16 vCPUs (AMD EPYC).", "r²SCAN relaxation (20 atoms, 45 k-points, 6 steps): 11 s on 16 vCPUs (AMD EPYC).", "r²SCAN single point with band energies (20 atoms, 45 k-points, bands at 77 k-points): 14 s on 16 vCPUs (AMD EPYC).", "r²SCAN single point with band energies (20 atoms, 45 k-points, bands at 10 k-points): 34 s on 4 vCPUs (AMD EPYC).", "r²SCAN+SOC single point with band energies (20 atoms, 24 k-points, bands at 12 k-points): 21 s on 16 vCPUs (AMD EPYC).", "Together these used 21 vCPU-minutes."]}}